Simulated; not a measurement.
{"formula": "Sc5Mg2Fe2", "space_group": "Cmce", "property": "magnetic ground state among collinear orders", "method": {"name": "r²SCAN", "program": "dft", "known_error": "On metals of V to Ni other than oxides and halides in our tests, it told rightly whether a magnet has a net moment or is an antiferromagnet in 82 of 96, made strong magnets' net moments 14% too large on average, and gave moments to 13 of 22 that have no magnetic order. Its competing phases and elements may have used any of our builds. Put on one zero, their energies agreed within 0.13 meV per atom in nine of ten, but about one magnetic run in fifty ended in another state."}, "notes": ["The moments are spins alone, and a site's is that within a sphere whose radius is about 0.4 of its atom's shortest bond.", "A label such as Sc1 counts that element's sites, in the structure's order.", "Moments that are too large can reverse the polarisation's sign, as they do in iron.", "r²SCAN puts the magnetic metals Cr, Fe and Co too low in energy beside many of their compounds, so one that has been made can seem unstable, most of all where that element is among its competing phases.", "In our tests r²SCAN made most magnetic metals' net moments too large, a few by over half. A weak moment can be several times too large, and even a large one may not be real."], "caution": "Some of these results are doubtful; see the notes after them.", "values": {"magnetic_order": "ferromagnetic", "kind_of_order_is_decided_in_this_method": false, "net_moment_μB_per_formula_unit": 1.53, "magnetisation_T": 0.091, "site_moments_μB": {"Sc1": -0.26, "Sc2": -0.26, "Fe": 2.03}, "spin_polarisation_at_fermi_level_percent": -2, "list_of_orders": [{"order": "parallel spins", "energy_meV_per_magnetic_atom": 0}, {"order": "spins opposed in none of the Fe–Fe pairs at 2.12 Å, none at 3.86 Å and all at 8.74 Å", "energy_meV_per_magnetic_atom": 1.5}, {"order": "spins opposed in none of the Fe–Fe pairs at 2.12 Å, half at 3.86 Å and half at 8.74 Å", "energy_meV_per_magnetic_atom": 29}, {"order": "spins opposed in half of the Fe–Fe pairs at 2.12 Å, half at 3.86 Å and all at 8.74 Å", "energy_meV_per_magnetic_atom": 57}, {"order": "spins opposed in all of the Fe–Fe pairs at 2.12 Å, none at 3.86 Å and all at 8.74 Å", "energy_meV_per_magnetic_atom": 57}]}, "structure": {"cell": {"a": 17.073, "b": 6.779, "c": 6.755}, "sites": [["Sc", "4a", 0, 0, 0], ["Sc", "16g", 0.1132, 0.1916, 0.3113], ["Mg", "8d", 0.235, 0, 0], ["Fe", "8f", 0, 0.1116, 0.6102]], "relaxed_in": "r²SCAN", "starting_structure": "a calculated one from the Alexandria database"}, "ground_state": {"method": "r²SCAN", "program": "dft", "energy_above_hull_meV_per_atom": 107}, "notes_on_the_results": {"notes": ["By their coarse meshes of k-points, the list's energies can be several meV off.", "The polarisation is averaged over about 0.1 eV, and is negative since it favours the minority spin.", "The magnetic order is undecided, since the lowest states are too close to rank with confidence. One of them has opposed spins and no net moment, and the values are for another. The opposed moments on Sc are too small to count in the order's name, and over 0.5 μB they would make it ferrimagnetic.", "This is the lowest state found from 19 collinear starts. The list's distances and energies, per Fe, are from rougher runs with fewer k-points, on the structure relaxed from parallel spins. With the full k-points, and relaxed only where that promised a gain, the best other state lies 2.4 meV per Fe higher. The list leaves out further states, from +63 up."]}}